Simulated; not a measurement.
{"formula": "Ca2TiSnSi2O10", "space_group": "P-1", "property": "Bader charges", "method": {"name": "r²SCAN, with Bader's analysis of the density", "program": "our DFT code", "known_error": "In our tests on over 100 crystals, our DFT code's and VASP's mean charges of an element differed by 0.01 e in the median, and by about 0.3 e at most, in perchlorates, where our DFT code's match a calculation with all the electrons."}, "notes": ["Sites are numbered by element in the order of the structure's list, and are given only where an element's atoms differ by 0.05 e or more.", "A Bader charge is not an oxidation state: in a salt it's usually smaller, and in an alloy it also counts how the atoms share the space.", "Our own script averages the atoms' charges, and gives any maximum of the density on a bond between two like atoms of a non-metal or metalloid to those atoms.", "The values leave out spin–orbit coupling.", "The remaining notes are on the crystal's structure and ground state.", "In a wide-gap oxide of Ti, V, Nb, Ta, Mo or W, the gap in r²SCAN is typically 0 to 15% below the measured edge of absorption, by our tests."], "structure": {"cell": {"a": 5.462, "b": 5.534, "c": 7.132, "alpha": 104.47, "beta": 103.35, "gamma": 106.02}, "sites": [["Ca", "2i", 0.3334, 0.6666, 0.2245], ["Ti", "1a", 0, 0, 0], ["Sn", "1b", 0, 0, 0.5], ["Si", "2i", 0.3211, 0.6837, 0.7513], ["O", "2i", 0.0799, 0.9243, 0.2405], ["O", "2i", 0.1001, 0.6843, 0.8735], ["O", "2i", 0.2682, 0.3871, 0.5994], ["O", "2i", 0.3222, 0.8879, 0.6206], ["O", "2i", 0.386, 0.2418, 0.0783]], "relaxed_in": "r²SCAN", "starting_structure": "a calculated one from the Materials Project"}, "values": {"mean_charges_e": {"Ca": 1.64, "Ti": 2.4, "Sn": 2.66, "Si": 3.31, "O": -1.5}, "charges_of_unlike_sites_e": {"O1": -1.26, "O2": -1.55, "O3": -1.56, "O4": -1.57, "O5": -1.54}, "mean_basin_volumes_Å3": {"Ca": 12.0, "Ti": 6.8, "Sn": 9.4, "Si": 2.8, "O": 14.4}}, "ground_state": {"method": "r²SCAN", "program": "our DFT code", "energy_above_hull_meV_per_atom": 1, "magnetic_order": "none"}, "run_times": {"this_property": ["Our DFT code, r²SCAN single point with Bader charges (16 atoms, 245 k-points): 17 s on 16 vCPUs (AMD EPYC)."]}}